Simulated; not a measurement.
{"formula": "Pt2Al3", "space_group": "P-3m1", "property": "cell", "units": {"volume": "Å³ per atom", "a": "Å", "c": "Å"}, "notes": ["A calculated cell leaves out zero-point and thermal expansion, unless its method names them.", "The starting structure is a calculated one from the Materials Project, with 5 atoms in the primitive cell.", "A method without structure_from relaxed the crystal itself. Its time sums all of its runs on this crystal, with any search of magnetic orders. A method with structure_from starts from that ground state, whose runs its time leaves out, and so does one with relaxed_again_from, which then relaxes the crystal by its own method. Runs on elements and free atoms, which many crystals share, are mostly left out too. Machines differ, so like runs' times can differ severalfold. K-points are counted before symmetry."], "calculated": {"learned potentials": [{"method": "MACE-MPA-0 (a learned potential that was trained on PBE), at its own relaxed structure and not DFT's", "program": "UPET 0.3.1; MACE 0.3.16; ASE 3.30", "calculation": "a look by learned potentials", "values": {"volume": 16.16}, "vCPU_hours": 0.18, "longest_run": "The learned potentials MACE-MPA-0, PET-MAD, PET-OMat and PET-OMATPES, relaxation in each (1 atom): 28 s on 4 vCPUs (AMD EPYC)", "time_is_shared_with": ["PET-MAD", "PET-OMATPES", "PET-OMat"]}, {"method": "PET-MAD (a learned potential that was trained on r²SCAN), at its own relaxed structure and not DFT's", "program": "UPET 0.3.1; MACE 0.3.16; ASE 3.30", "calculation": "a look by learned potentials", "values": {"volume": 16.01}, "vCPU_hours": 0.18, "longest_run": "The learned potentials MACE-MPA-0, PET-MAD, PET-OMat and PET-OMATPES, relaxation in each (1 atom): 28 s on 4 vCPUs (AMD EPYC)", "time_is_shared_with": ["PET-OMATPES", "PET-OMat", "MACE-MPA-0"]}, {"method": "PET-OMat (a learned potential that was trained on PBE), at its own relaxed structure and not DFT's", "program": "UPET 0.3.1; MACE 0.3.16; ASE 3.30", "calculation": "a look by learned potentials", "values": {"volume": 16.28}, "vCPU_hours": 0.18, "longest_run": "The learned potentials MACE-MPA-0, PET-MAD, PET-OMat and PET-OMATPES, relaxation in each (1 atom): 28 s on 4 vCPUs (AMD EPYC)", "time_is_shared_with": ["PET-MAD", "PET-OMATPES", "MACE-MPA-0"]}, {"method": "PET-OMATPES (a learned potential that was trained on r²SCAN), at its own relaxed structure and not DFT's", "program": "UPET 0.3.1; MACE 0.3.16; ASE 3.30", "calculation": "a look by learned potentials", "values": {"volume": 15.92}, "vCPU_hours": 0.18, "longest_run": "The learned potentials MACE-MPA-0, PET-MAD, PET-OMat and PET-OMATPES, relaxation in each (1 atom): 28 s on 4 vCPUs (AMD EPYC)", "time_is_shared_with": ["PET-MAD", "PET-OMat", "MACE-MPA-0"]}], "the local density approximation": [{"method": "LDA", "program": "our DFT code", "values": {"volume": 15.53, "a": 4.174, "c": 5.147}, "vCPU_hours": 0.037, "longest_run": "Our DFT code, LDA single point with band energies (5 atoms, 800 k-points, bands at 330 k-points): 7 s on 4 vCPUs (AMD EPYC)"}], "GGAs": [{"method": "AM05", "program": "VASP 6.6.1", "values": {"volume": 15.83, "a": 4.202, "c": 5.176}}, {"method": "BLYP", "program": "our DFT code", "values": {"volume": 16.91, "a": 4.277, "c": 5.337}, "vCPU_hours": 0.034, "longest_run": "Our DFT code, BLYP single point with band energies (5 atoms, 486 k-points, bands at 250 k-points): 7 s on 4 vCPUs (AMD EPYC)"}, {"method": "PBE", "program": "VASP 6.6.1", "values": {"volume": 16.29, "a": 4.237, "c": 5.238}}, {"method": "PBE", "program": "our DFT code", "values": {"volume": 16.3, "a": 4.241, "c": 5.233}, "vCPU_hours": 0.042, "longest_run": "Our DFT code, PBE relaxation (5 atoms, 1,152 k-points, 4 steps): 7 s on 4 vCPUs (AMD EPYC)"}, {"method": "PBEsol", "program": "our DFT code", "values": {"volume": 15.87, "a": 4.205, "c": 5.181}, "vCPU_hours": 0.041, "longest_run": "Our DFT code, PBEsol relaxation (5 atoms, 1,152 k-points, 4 steps): 7 s on 4 vCPUs (AMD EPYC)"}, {"method": "PBEsol", "program": "VASP 6.6.1", "values": {"volume": 15.88, "a": 4.205, "c": 5.184}}, {"method": "revPBE", "program": "our DFT code", "values": {"volume": 16.51, "a": 4.259, "c": 5.254}, "vCPU_hours": 0.043, "longest_run": "Our DFT code, revPBE relaxation (5 atoms, 1,152 k-points, 4 steps): 7 s on 4 vCPUs (AMD EPYC)"}, {"method": "RPBE", "program": "our DFT code", "values": {"volume": 16.58, "a": 4.265, "c": 5.261}, "vCPU_hours": 0.044, "longest_run": "Our DFT code, RPBE relaxation (5 atoms, 1,152 k-points, 4 steps): 7 s on 4 vCPUs (AMD EPYC)"}], "GGAs with dispersion forces": [{"method": "BEEF-vdW", "program": "VASP 6.6.1", "values": {"volume": 16.43, "a": 4.248, "c": 5.256}}, {"method": "optB86b-vdW", "program": "VASP 6.6.1", "values": {"volume": 16.09, "a": 4.218, "c": 5.222}}, {"method": "optB88-vdW", "program": "VASP 6.6.1", "values": {"volume": 16.28, "a": 4.227, "c": 5.259}}, {"method": "PBE+D3", "program": "our DFT code", "values": {"volume": 15.79, "a": 4.193, "c": 5.186}, "vCPU_hours": 0.044, "longest_run": "Our DFT code, PBE+D3 relaxation (5 atoms, 1,152 k-points, 4 steps): 7 s on 4 vCPUs (AMD EPYC)"}, {"method": "rev-vdW-DF2", "program": "VASP 6.6.1", "values": {"volume": 16.11, "a": 4.217, "c": 5.23}}, {"method": "revPBE+D3", "program": "our DFT code", "values": {"volume": 15.53, "a": 4.167, "c": 5.164}, "vCPU_hours": 0.047, "longest_run": "Our DFT code, revPBE+D3 relaxation (5 atoms, 1,152 k-points, 4 steps): 7 s on 4 vCPUs (AMD EPYC)"}, {"method": "rVV10", "program": "VASP 6.6.1", "values": {"volume": 16.66, "a": 4.264, "c": 5.29}}, {"method": "vdW-DF-cx", "program": "VASP 6.6.1", "values": {"volume": 15.98, "a": 4.21, "c": 5.204}}, {"method": "vdW-DF2", "program": "VASP 6.6.1", "values": {"volume": 17.37, "a": 4.308, "c": 5.404}}, {"method": "vdW-DF3-opt2", "program": "VASP 6.6.1", "values": {"volume": 16.06, "a": 4.213, "c": 5.226}}], "meta-GGAs": [{"method": "LAK", "program": "VASP 6.6.1", "values": {"volume": 16.16, "a": 4.23, "c": 5.215}}, {"method": "MS2", "program": "VASP 6.6.1", "values": {"volume": 15.84, "a": 4.204, "c": 5.175}}, {"method": "OFR2", "program": "VASP 6.6.1", "values": {"volume": 15.83, "a": 4.197, "c": 5.187}}, {"method": "revTPSS", "program": "VASP 6.6.1", "values": {"volume": 15.88, "a": 4.207, "c": 5.181}}, {"method": "r²SCAN", "program": "our DFT code", "values": {"volume": 15.94, "a": 4.211, "c": 5.189}, "vCPU_hours": 0.081, "longest_run": "Our DFT code, r²SCAN single point with band energies (5 atoms, 800 k-points, bands at 330 k-points): 10 s on 4 vCPUs (AMD EPYC)"}, {"method": "r²SCAN", "program": "VASP 6.6.1", "values": {"volume": 15.91, "a": 4.208, "c": 5.188}}, {"method": "r²SCAN", "program": "ABINIT 10.8.3", "values": {"volume": 15.98, "a": 4.215, "c": 5.194}}, {"method": "r²SCAN+D3", "program": "our DFT code", "values": {"volume": 15.72, "a": 4.191, "c": 5.167}, "vCPU_hours": 0.063, "longest_run": "Our DFT code, r²SCAN+D3 single point with band energies (5 atoms, 800 k-points, bands at 330 k-points): 9 s on 4 vCPUs (AMD EPYC)"}, {"method": "r²SCAN+D4", "program": "our DFT code", "values": {"volume": 15.8, "a": 4.199, "c": 5.176}, "vCPU_hours": 0.062, "longest_run": "Our DFT code, r²SCAN+D4 single point with band energies (5 atoms, 800 k-points, bands at 330 k-points): 9 s on 4 vCPUs (AMD EPYC)"}, {"method": "r²SCAN+rVV10", "program": "our DFT code", "values": {"volume": 15.83, "a": 4.201, "c": 5.179}, "vCPU_hours": 0.069, "longest_run": "Our DFT code, r²SCAN+rVV10 relaxation (5 atoms, 525 k-points, 6 steps): 6 s on 4 vCPUs (AMD EPYC)"}, {"method": "r²SCAN-L", "program": "VASP 6.6.1", "values": {"volume": 16.07, "a": 4.214, "c": 5.226}}, {"method": "SCAN", "program": "VASP 6.6.1", "values": {"volume": 15.64, "a": 4.188, "c": 5.148}}], "hybrid functionals": [{"method": "B3LYP", "program": "our DFT code", "values": {"volume": 16.41, "a": 4.261, "c": 5.218}, "vCPU_hours": 1.4, "longest_run": "Our DFT code, B3LYP single point (5 atoms, 144 k-points, spin-polarised): 2.4 min on 16 vCPUs (AMD EPYC)"}, {"method": "HSE06", "program": "our DFT code", "values": {"volume": 15.91, "a": 4.22, "c": 5.159}, "vCPU_hours": 0.41, "longest_run": "Our DFT code, HSE06 relaxation (5 atoms, 144 k-points, 4 steps): 30 s on 16 vCPUs (AMD EPYC)"}, {"method": "HSE06", "program": "VASP 6.6.1", "values": {"volume": 15.92, "a": 4.215, "c": 5.175}}, {"method": "HSE06+D3", "program": "our DFT code", "values": {"volume": 15.3, "a": 4.161, "c": 5.105}, "vCPU_hours": 0.41, "longest_run": "Our DFT code, HSE06+D3 relaxation (5 atoms, 144 k-points, 5 steps): 38 s on 16 vCPUs (AMD EPYC)"}, {"method": "HSEsol", "program": "our DFT code", "values": {"volume": 15.66, "a": 4.198, "c": 5.13}, "vCPU_hours": 0.39, "longest_run": "Our DFT code, HSEsol relaxation (5 atoms, 144 k-points, 5 steps): 32 s on 16 vCPUs (AMD EPYC)"}, {"method": "PBE0", "program": "our DFT code", "values": {"volume": 15.93, "a": 4.224, "c": 5.153}, "vCPU_hours": 0.56, "longest_run": "Our DFT code, PBE0 single point (5 atoms, 144 k-points, spin-polarised): 41 s on 16 vCPUs (AMD EPYC)"}, {"method": "r²SCAN0", "program": "our DFT code", "values": {"volume": 15.71, "a": 4.204, "c": 5.13}, "vCPU_hours": 1.9, "longest_run": "Our DFT code, r²SCAN0 single point (5 atoms, 144 k-points, spin-polarised): 4.7 min on 16 vCPUs (Intel Xeon)"}, {"method": "r²SCANh", "program": "our DFT code", "values": {"volume": 15.84, "a": 4.213, "c": 5.153}, "vCPU_hours": 0.46, "longest_run": "Our DFT code, r²SCANh single point (5 atoms, 144 k-points, spin-polarised): 28 s on 16 vCPUs (AMD EPYC)"}]}}